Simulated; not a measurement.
{"formula": "SrRhAs", "space_group": "P2_13", "property": "relaxed structure and formation energy", "method": {"name": "r²SCAN", "program": "dft", "known_error": "On compounds other than oxides and halides in our tests, it missed measured formation enthalpies by 0.06 eV per atom and volumes by 1.6% on average. Its competing phases and elements may have used any of our builds. Put on one zero, their energies agreed within 0.13 meV per atom in nine of ten, but about one magnetic run in fifty ended in another state."}, "notes": ["A learned potential took the relaxation's first steps, and DFT finished it. No distortion of lower symmetry was looked for, except any that an order of spins or orbitals brings, so the crystal may be unstable against one.", "The hull is built from a list of measured and predicted phases of these elements, in the same method. Most of those were relaxed by a learned potential and then loosely by DFT, which in a few left the potential's cell as it was.", "In our tests the cohesive energies of 22 transition metals missed by 0.4 eV per atom on average, and a compound carries its elements' errors in proportion.", "The states at the Fermi level are averaged over about 0.1 eV.", "The formation energy is relative to fcc Sr (ferromagnetic in r²SCAN, unlike the real metal; the moments lower that metal by about 8 meV per Sr atom), fcc Rh and black As (not its usual form).", "Our list of phases has no other structure of this formula, so none was compared."], "values": {"formation_energy_eV_per_atom": -0.998, "energy_above_hull_meV_per_atom": 0, "cohesive_energy_eV_per_atom": 4.37, "band_gap_eV": 0.0, "states_at_fermi_level_per_eV_per_atom": 0.23, "unenhanced_sommerfeld_coefficient_mJ_per_K2_per_mol_of_atoms": 0.53, "density_g_per_cm3": 6.34, "volume_Å3_per_atom": 23.18, "magnetic_order": "none", "dimensions_of_bonding": 3, "is_polar": false, "nearest_neighbours_Å": {"Rh–As": 2.36, "Sr–Rh": 3.24}, "neighbours": {"Sr": "4 Rh (1 at 3.24 and 3 at 3.34 Å), 4 As at 3.30 Å and 6 Sr at 4.00 Å [3 more As at 3.80 Å]", "Rh": "3 As at 2.36 Å and 4 Sr (1 at 3.24 and 3 at 3.34 Å) [RhAs₃ trigonal plane]", "As": "3 Rh at 2.36 Å and 4 Sr at 3.30 Å"}, "lowest_mixture_of_other_formulas": [{"formula": "SrRh3As2", "space_group": "C2/m", "share_of_atoms": 0.5, "formation_energy_eV_per_atom": -0.777, "structure_is_from": "Alexandria"}, {"formula": "Sr3As2", "space_group": "Pnma", "share_of_atoms": 0.417, "formation_energy_eV_per_atom": -1.347, "structure_is_by_analogy": true}, {"formula": "Rh", "share_of_atoms": 0.083}], "energy_above_that_mixture_meV_per_atom": -48}, "structure": {"cell": {"a": 6.528}, "sites": [["Sr", "4a", 0.1251, 0.1251, 0.1251], ["Rh", "4a", 0.8385, 0.8385, 0.8385], ["As", "4a", 0.4167, 0.4167, 0.4167]], "relaxed_in": "r²SCAN", "before_relaxation": {"source": "a calculated one, made by putting other elements into a structure from the Materials Project or the Crystallography Open Database and relaxing it with the learned potential PET-OMat", "space_group": "P2_13", "cell": {"a": 6.59}, "sites": [["Sr", "4a", 0.1233, 0.1233, 0.1233], ["Rh", "4a", 0.8395, 0.8395, 0.8395], ["As", "4a", 0.4167, 0.4167, 0.4167]]}}, "notes_on_the_results": {"notes": ["Through its 4 As, Sr shares edges with 3 Rh, and corners with 12 Sr (Sr–As–Sr 75 to 136°) and 6 Rh. Through its 3 As, Rh shares edges with 3 Sr, and corners with 6 Sr and 6 Rh (Rh–As–Rh 118°).", "The relaxed crystal is itself among the listed phases, one from OQMD.", "No lower state came from starting with parallel spins.", "Its electrons could fill whole bands, but these overlap the next by at least 0.84 eV."]}, "run_times": {"relaxation_and_ground_state": ["The learned potential PET-MAD, first guess at the structure, which DFT may not use (12 atoms): 10 s on 4 vCPUs (AMD EPYC).", "r²SCAN single point, 3 runs (12 atoms): from 5 s (128 k-points, light settings) to 13 s (128 k-points, spin-polarised, light settings) on 4 vCPUs, summing to 27 s.", "r²SCAN single point, 2 runs (12 atoms): 3 s (432 k-points) and 3 s (128 k-points, spin-polarised, light settings) on one H100 GPU.", "r²SCAN relaxation (12 atoms, 128 k-points, 4 steps): 18 s on 16 vCPUs (Intel Xeon).", "r²SCAN single point with band energies (12 atoms, 250 k-points, bands at 58 k-points): 20 s on 4 vCPUs (AMD EPYC 9R05).", "Together these used 8.6 vCPU-minutes and 6 s of an H100."]}}